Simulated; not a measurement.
{"formula": "LaRhPtAl2", "space_group": "P4/nmm", "property": "relaxed structure and formation energy", "method": {"name": "r²SCAN", "program": "dft", "known_error": "On alloys and other crystals with few anions or none in our tests, it missed measured formation enthalpies by 0.05 eV per atom and volumes by 1.5% on average. Its competing phases and elements may have used any of our builds. Put on one zero, their energies agreed within 0.13 meV per atom in nine of ten, but about one magnetic run in fifty ended in another state."}, "notes": ["A learned potential took the relaxation's first steps, and DFT finished it. No distortion of lower symmetry was looked for, except any that an order of spins or orbitals brings, so the crystal may be unstable against one.", "The values with spin–orbit coupling rest on a further run, with no atom moved. All the others leave it out.", "The hull is built from a list of measured and predicted phases of these elements, in the same method. Most of those were relaxed by a learned potential and then loosely by DFT, which in a few left the potential's cell as it was.", "In our tests the cohesive energies of 22 transition metals missed by 0.4 eV per atom on average, and a compound carries its elements' errors in proportion.", "The states at the Fermi level are averaged over about 0.1 eV.", "A label such as Al1 counts that element's sites, in the structure's order.", "The formation energy is relative to double hcp La, fcc Rh, fcc Pt and fcc Al.", "Our list of phases has no other structure of this formula, so none was compared."], "values": {"formation_energy_eV_per_atom": -1.12, "energy_above_hull_meV_per_atom": 21, "cohesive_energy_eV_per_atom": 5.57, "band_gap_eV": 0.0, "states_at_fermi_level_per_eV_per_atom": 0.49, "unenhanced_sommerfeld_coefficient_mJ_per_K2_per_mol_of_atoms": 1.16, "density_g_per_cm3": 8.53, "volume_Å3_per_atom": 19.12, "magnetic_order": "none", "formation_energy_with_spin_orbit_eV_per_atom": -1.116, "band_gap_with_spin_orbit_eV": 0.0, "states_at_fermi_level_with_spin_orbit_per_eV_per_atom": 0.48, "dimensions_of_bonding": 3, "is_polar": false, "nearest_neighbours_Å": {"Rh–Al": 2.47, "Pt–Al": 2.53, "La–Rh": 3.25}, "neighbours": {"La": "4 Rh at 3.25 Å, 8 Al (4 at 3.32 and 4 at 3.41 Å) and 4 Pt at 3.34 Å", "Rh": "4 Al at 2.47 Å, 4 Rh at 3.08 Å and 4 La at 3.25 Å", "Pt": "5 Al (1 at 2.53 and 4 at 2.56 Å) and 4 La at 3.34 Å", "Al1": "4 Pt at 2.56 Å, 4 Al at 3.08 Å and 4 La at 3.41 Å", "Al2": "4 Rh at 2.47 Å, 1 Pt at 2.53 Å and 4 La at 3.32 Å"}, "lowest_mixture_of_other_formulas": [{"formula": "LaPtAl", "space_group": "Pnma", "share_of_atoms": 0.6, "formation_energy_eV_per_atom": -1.125, "structure_is_from": "the Materials Project"}, {"formula": "RhAl", "space_group": "Pm-3m", "share_of_atoms": 0.4, "formation_energy_eV_per_atom": -1.167, "structure_is_from": "the Materials Project"}], "energy_above_that_mixture_meV_per_atom": 21}, "structure": {"origin_choice": 2, "cell": {"a": 4.358, "c": 10.07}, "sites": [["La", "2c", 0.25, 0.25, 0.2398], ["Rh", "2a", 0.75, 0.25, 0], ["Pt", "2c", 0.25, 0.25, 0.633], ["Al", "2b", 0.75, 0.25, 0.5], ["Al", "2c", 0.25, 0.25, 0.8841]], "relaxed_in": "r²SCAN", "before_relaxation": {"source": "a calculated one from the Open Quantum Materials Database", "space_group": "P4/nmm", "origin_choice": 2, "cell": {"a": 4.377, "c": 10.108}, "sites": [["La", "2c", 0.25, 0.25, 0.2407], ["Rh", "2a", 0.75, 0.25, 0], ["Pt", "2c", 0.25, 0.25, 0.6322], ["Al", "2b", 0.75, 0.25, 0.5], ["Al", "2c", 0.25, 0.25, 0.883]]}}, "notes_on_the_results": {"notes": ["No lower state came from starting with parallel or opposed spins."]}, "run_times": {"relaxation_and_ground_state": ["The learned potential PET-MAD, first guess at the structure, which DFT may not use (10 atoms): 11 s on 4 vCPUs (AMD EPYC).", "r²SCAN single point, 8 runs (10 atoms): from 6 s (192 k-points, light settings) to 23 s (192 k-points, spin-polarised, light settings) on 4 vCPUs (AMD EPYC), summing to 96 s.", "r²SCAN single point, 4 runs (20 atoms, spin-polarised, light settings): from 10 s (98 k-points) to 22 s (96 k-points) on 16 vCPUs (AMD EPYC), summing to 55 s.", "r²SCAN relaxation (10 atoms, 196 k-points, 6 steps): 12 s on 4 vCPUs (AMD EPYC).", "r²SCAN single point with band energies (10 atoms, 256 k-points, bands at 126 k-points): 9 s on 16 vCPUs (AMD EPYC).", "r²SCAN single point with density of states (10 atoms, 147 k-points, 1,176-point k-mesh for the density of states): 8 s on 16 vCPUs (AMD EPYC).", "r²SCAN+SOC single point with density of states (10 atoms, 147 k-points, 1,176-point k-mesh for the density of states): 20 s on 16 vCPUs (AMD EPYC).", "Together these used 32 vCPU-minutes."]}}